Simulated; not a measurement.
{"formula": "Ca2ZnSn", "space_group": "Fm-3m", "property": "band gap", "method": {"name": "HSE06, without phonons or spin–orbit coupling, but for the values that name the coupling", "program": "dft", "known_error": "In our tests HSE06 closed several narrow gaps, of up to 0.3 eV, and an optical one of 0.75 eV. A zero can also be false where the real crystal has a lower symmetry."}, "caution": "The crystal's structure or ground state is in some doubt; see the notes after the results.", "structure": {"cell": {"a": 7.517}, "sites": [["Ca", "8c", 0.25, 0.25, 0.25], ["Zn", "4a", 0, 0, 0], ["Sn", "4b", 0.5, 0.5, 0.5]], "relaxed_in": "r²SCAN", "starting_structure": "a calculated one from the Materials Project"}, "values": {"band_gap_eV": 0.0, "band_gap_with_spin_orbit_eV": 0.0}, "ground_state": {"method": "r²SCAN", "program": "dft", "energy_above_hull_meV_per_atom": 65, "band_gap_eV": 0.0, "band_gap_with_spin_orbit_eV": 0.0, "magnetic_order": "none"}, "notes_on_the_results": {"notes": ["The bands touch, cross or nearly do, so any gap is under 0.05 eV.", "The band edges aren't followed once the gap has closed, so how far the bands overlap or have crossed is unknown.", "When HSE06 is made self-consistent with spin–orbit coupling, any gap is still under 0.05 eV.", "The remaining notes are on the crystal's structure and ground state.", "The ground state's bands, in r²SCAN, touch or overlap only slightly, and that functional can close a real gap."]}, "run_times": {"this_property": ["HSE06 single point with band energies (4 atoms, 5×5×5 k-mesh, bands at 5 k-points): 27 s on 16 vCPUs (AMD EPYC).", "HSE06+SOC single point with band energies (4 atoms, 5×5×5 k-mesh, bands at 3 k-points): 98 s on 16 vCPUs (Intel Xeon).", "Together these used 33 vCPU-minutes."]}}